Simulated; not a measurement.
{"formula": "MgPd2Au", "space_group": "P4/mmm", "property": "plasma frequency and Fermi velocity", "method": {"name": "r²SCAN", "program": "The DFT code and BoltzTraP2 26.3.1", "known_error": "In our tests on 28 metals, its plasma frequencies missed the measured ones by 13% in the median and were mostly too high, most of all in the magnets Fe and FeSn, at 1.7 and 2.6 times the measured."}, "notes": ["BoltzTraP2 interpolated the bands from 729 irreducible k-points. The sums over the Fermi surface are at 300 K, without spin–orbit coupling. The plasma frequency is Drude's, unscreened. All electrons are taken to have one mean free path λ, which isn't calculated. Correlations that make electrons heavier are left out."], "structure": {"cell": {"a": 4.065, "c": 3.829}, "sites": [["Mg", "1a", 0, 0, 0], ["Pd", "2e", 0, 0.5, 0.5], ["Au", "1c", 0.5, 0.5, 0]], "relaxed_in": "r²SCAN", "starting_structure": "a calculated one from the Open Quantum Materials Database"}, "values": {"plasma_frequency_eV": 6.1, "rms_fermi_velocity_1e5_m_per_s": 7.35, "resistivity_times_mean_free_path_1e-16_ohm_m2": 11.1, "lowest_plasma_frequency_eV": 5.83, "highest_plasma_frequency_eV": 6.6, "resistivity_times_mean_free_path_along_best_axis_1e-16_ohm_m2": 10.0, "resistivity_times_mean_free_path_along_worst_axis_1e-16_ohm_m2": 11.8}, "ground_state": {"method": "r²SCAN", "program": "dft", "energy_above_hull_meV_per_atom": 0, "magnetic_order": "none"}, "notes_on_the_results": {"notes": ["The plasma frequency is 5.83 eV in the ab plane and 6.60 along c, with a root mean square of 6.10. On their own k-mesh, these sums have 0.42 states per eV and atom at the Fermi level.", "The resistivity times λ is 11.8 × 10⁻¹⁶ Ω m² in the ab plane and 10.0 along c, with a harmonic mean of 11.1.", "The remaining notes are on the crystal's structure and ground state.", "The crystal's relaxation began in space group Cmmm with 4 atoms in the primitive cell, and ended within 0.03 Å of the higher symmetry of space group P4/mmm."]}, "run_times": {"this_property": ["r²SCAN single point with band energies, 5 runs (4 atoms, 686 k-points): from 8 s (bands at 120 k-points) to 21 s (bands at 729 k-points) on 4 vCPUs, summing to 80 s.", "BoltzTraP2, band interpolation and Boltzmann transport, 3 runs (4 atoms): from 8 s (6 bands, 120 irreducible k-points) to 12 s (6 bands, 294 irreducible k-points) on 4 vCPUs (AMD EPYC), summing to 31 s.", "Together these used 7.4 vCPU-minutes."]}}